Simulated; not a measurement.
{"formula": "MoRh2", "space_group": "Pnma", "property": "relaxed structure and formation energy", "method": {"name": "r²SCAN", "program": "dft", "known_error": "On alloys and other crystals with few anions or none in our tests, it missed measured formation enthalpies by 0.05 eV per atom and volumes by 1.5% on average. Its competing phases and elements may have used any of our builds. Put on one zero, their energies agreed within 0.13 meV per atom in nine of ten, but about one magnetic run in fifty ended in another state."}, "notes": ["A learned potential took the relaxation's first steps, and DFT finished it. No distortion of lower symmetry was looked for, except any that an order of spins or orbitals brings, so the crystal may be unstable against one.", "The hull is built from a list of measured and predicted phases of these elements, in the same method. Most of those were relaxed by a learned potential and then loosely by DFT, which in a few left the potential's cell as it was.", "In our tests the cohesive energies of 22 transition metals missed by 0.4 eV per atom on average, and a compound carries its elements' errors in proportion.", "The states at the Fermi level are averaged over about 0.1 eV.", "A label such as Rh1 counts that element's sites, in the structure's order.", "The formation energy is relative to bcc Mo and fcc Rh.", "Our list of phases has no other structure of this formula, so none was compared."], "structure": {"cell": {"a": 4.754, "b": 4.339, "c": 8.261}, "sites": [["Mo", "4c", 0.1698, 0.25, 0.1557], ["Rh", "4c", 0.1589, 0.25, 0.8293], ["Rh", "4c", 0.1661, 0.25, 0.4929]], "relaxed_in": "r²SCAN", "before_relaxation": {"source": "a calculated one from the Alexandria database", "space_group": "Pnma", "cell": {"a": 4.792, "b": 4.379, "c": 8.337}, "sites": [["Mo", "4c", 0.1703, 0.25, 0.1567], ["Rh", "4c", 0.1594, 0.25, 0.8295], ["Rh", "4c", 0.1663, 0.25, 0.4931]]}}, "values": {"formation_energy_eV_per_atom": -0.256, "energy_above_hull_meV_per_atom": 0, "cohesive_energy_eV_per_atom": 5.76, "band_gap_eV": 0.0, "states_at_fermi_level_per_eV_per_atom": 0.62, "unenhanced_sommerfeld_coefficient_mJ_per_K2_per_mol_of_atoms": 1.46, "density_g_per_cm3": 11.76, "volume_Å3_per_atom": 14.2, "magnetic_order": "none", "dimensions_of_bonding": 3, "is_polar": false, "nearest_neighbours_Å": {"Mo–Rh": 2.66}, "neighbours": {"Mo": "10 Rh at 2.66 to 2.79 Å and 2 Mo at 2.84 Å [anticuboctahedron]", "Rh1": "5 Mo (2 at 2.68, 1 at 2.70 and 2 at 2.73 Å) and 7 Rh at 2.69 to 2.82 Å [anticuboctahedron]", "Rh2": "5 Mo at 2.66 to 2.79 Å and 7 Rh at 2.69 to 2.82 Å [anticuboctahedron]"}, "lowest_mixture_of_other_formulas": [{"formula": "MoRh3", "space_group": "P6_3/mmc", "share_of_atoms": 0.667, "formation_energy_eV_per_atom": -0.262, "structure_is_from": "the Materials Project"}, {"formula": "MoRh", "space_group": "Pmma", "share_of_atoms": 0.333, "formation_energy_eV_per_atom": -0.192, "structure_is_from": "the Materials Project"}], "energy_above_that_mixture_meV_per_atom": -18}, "measured": ["Measured on MoRh2 (ε, hexagonal, P63/mmc): band gap 0 eV (a metal, no gap)."], "notes_on_the_results": {"notes": ["The relaxed crystal is itself among the listed phases, one from Alexandria.", "No lower state came from starting with parallel or opposed spins."]}, "run_times": {"relaxation_and_ground_state": ["The learned potential PET-MAD, first guess at the structure, which DFT may not use (12 atoms): 12 s on 4 vCPUs (AMD EPYC).", "r²SCAN single point, 11 runs: from 7 s (12 atoms, 180 k-points, light settings) to 2.0 min (24 atoms, 90 k-points, spin-polarised, light settings) on 4 vCPUs, summing to 6.6 min.", "r²SCAN relaxation (12 atoms, 216 k-points, 5 steps): 24 s on 4 vCPUs (Intel Xeon 6975P-C).", "r²SCAN relaxation (12 atoms, 540 k-points, 4 steps): 19 s on 16 vCPUs (AMD EPYC).", "r²SCAN single point with band energies (12 atoms, 240 k-points, bands at 240 k-points): 45 s on 4 vCPUs (Intel Xeon 6975P-C).", "Together these used 37 vCPU-minutes."]}}